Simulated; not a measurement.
{"formula": "Tl2LaYSe4", "space_group": "P2/m", "property": "relaxed structure and formation energy", "method": {"name": "r²SCAN+rVV10", "program": "our DFT code"}, "notes": ["A learned potential took the relaxation's first steps, and DFT finished it. No distortion of lower symmetry was looked for, except any that an order of spins or orbitals brings, so the crystal may be unstable against one.", "The values with spin–orbit coupling rest on a further run, with no atom moved. All the others leave it out. In our tests on six compounds, our DFT code and VASP differed by 0.01 eV per atom on average in the coupling's effect on the formation energy.", "The hull is built from a list of measured and predicted phases of these elements, in the same method. Most of those were relaxed by a learned potential and then loosely by DFT, which in a few left the potential's cell as it was.", "In our tests the cohesive energies of 22 transition metals missed by 0.4 eV per atom on average, and a compound carries its elements' errors in proportion.", "Without spin–orbit coupling, which lowers free atoms of Tl, Pb, Bi and Po, the cohesive energy is too high.", "A label such as Tl1 counts that element's sites, in the structure's order.", "Our list of phases has no other structure of this formula, so none was compared.", "The gap in r²SCAN+rVV10 is typically 20 to 30% too narrow, by our tests."], "values": {"formation_energy_eV_per_atom": -1.617, "energy_above_hull_meV_per_atom": 9, "cohesive_energy_eV_per_atom": 4.63, "band_gap_eV": 1.53, "gap_is_direct": false, "least_direct_gap_eV": 1.72, "density_g_per_cm3": 6.56, "volume_Å3_per_atom": 30.13, "magnetic_order": "none", "formation_energy_with_spin_orbit_eV_per_atom": -1.58, "band_gap_with_spin_orbit_eV": 1.51, "least_direct_gap_with_spin_orbit_eV": 1.69, "dimensions_of_bonding": 3, "is_polar": false, "nearest_neighbours_Å": {"Y–Se": 2.88, "La–Se": 2.99, "Tl–Se": 3.27}, "neighbours": {"Tl1": "6 Se (4 at 3.35 and 2 at 3.36 Å) [TlSe₆ octahedron, angles 79 to 101°]", "Tl2": "6 Se at 3.27 Å [TlSe₆ octahedron, angles 78 to 102°]", "La": "6 Se (4 at 2.99 and 2 at 3.00 Å) [LaSe₆ octahedron, angles 85 to 95°]", "Y": "6 Se (2 at 2.88 and 4 at 2.90 Å) [YSe₆ octahedron, angles 85 to 95°]", "Se1": "1 Y at 2.88 Å, 2 La at 2.99 Å and 3 Tl (2 at 3.27 and 1 at 3.36 Å)", "Se2": "2 Y at 2.90 Å, 1 La at 3.00 Å and 3 Tl (1 at 3.27 and 2 at 3.35 Å)"}, "lowest_mixture_of_other_formulas": [{"formula": "TlLaSe2", "space_group": "R-3m", "share_of_atoms": 0.5, "formation_energy_eV_per_atom": -1.645, "structure_is_by_analogy": true}, {"formula": "TlYSe2", "space_group": "R-3m", "share_of_atoms": 0.5, "formation_energy_eV_per_atom": -1.608, "structure_is_from": "the Materials Project"}], "energy_above_that_mixture_meV_per_atom": 9}, "structure": {"cell": {"a": 7.391, "b": 4.261, "c": 8.036, "beta": 107.77}, "sites": [["Tl", "1a", 0, 0, 0], ["Tl", "1e", 0.5, 0.5, 0], ["La", "1f", 0, 0.5, 0.5], ["Y", "1g", 0.5, 0, 0.5], ["Se", "2m", 0.249, 0, 0.7128], ["Se", "2n", 0.2745, 0.5, 0.2918]], "relaxed_in": "r²SCAN+rVV10", "before_relaxation": {"source": "a calculated one from the Alexandria database", "space_group": "P2/m", "cell": {"a": 7.464, "b": 4.308, "c": 8.123, "beta": 107.78}, "sites": [["Tl", "1a", 0, 0, 0], ["Tl", "1e", 0.5, 0.5, 0], ["La", "1f", 0, 0.5, 0.5], ["Y", "1g", 0.5, 0, 0.5], ["Se", "2m", 0.2473, 0, 0.7099], ["Se", "2n", 0.2745, 0.5, 0.2939]]}}, "notes_on_the_results": {"notes": ["Through its 6 Se, Tl1 shares edges with 6 Tl, 4 La and 2 Y, and corners with 6 Y. Through its 6 Se, Tl2 shares edges with 6 Tl, 2 La and 4 Y, and corners with 6 La. Through its 6 Se, La shares edges with 6 Tl, 2 La and 4 Y, and corners with 6 Tl. Through its 6 Se, Y shares edges with 6 Tl, 4 La and 2 Y, and corners with 6 Tl.", "The formation energy is relative to hcp Tl, double hcp La, hcp Y (ferromagnetic in r²SCAN+rVV10, unlike the real metal; the moments lower that metal by about 40 meV per Y atom) and trigonal Se.", "No moments survive from a start with parallel spins.", "The band gap is indirect, from the zone-boundary point k = (0, 0, 0.5) to the zone-boundary point k = (0.5, 0.5, −0.5). The least direct gap lies at the zone-boundary point k = (0, 0, 0.5). Here k is in the reciprocal axes of the conventional cell."], "on_the_method": {"known_error": "On compounds with a large volume per atom in our tests, it missed measured formation enthalpies by 0.06 eV per atom and volumes by 1.7% on average. Its competing phases and elements may have used any of our builds. Put on one zero, their energies agreed within 0.13 meV per atom in nine of ten, but about one magnetic run in fifty ended in another state."}}, "run_times": {"relaxation_and_ground_state": ["The learned potential PET-MAD, first guess at the structure, which DFT may not use (8 atoms): 17 s on 4 vCPUs (AMD EPYC).", "Our DFT code, r²SCAN+rVV10 single point, 2 runs (8 atoms): 5 s (32 k-points) and 9 s (36 k-points, spin-polarised) on 4 vCPUs (AMD EPYC).", "Our DFT code, r²SCAN+rVV10 relaxation (8 atoms, 36 k-points, 6 steps): 18 s on 4 vCPUs (Intel Xeon).", "Our DFT code, r²SCAN+rVV10 relaxation (8 atoms, 168 k-points, 4 steps): 15 s on 16 vCPUs (AMD EPYC).", "Our DFT code, r²SCAN+rVV10 single point with band energies (8 atoms, 36 k-points, bands at 102 k-points): 8 s on 16 vCPUs (AMD EPYC).", "Our DFT code, r²SCAN+rVV10 single point with band energies (8 atoms, 36 k-points, bands at 36 k-points): 12 s on 4 vCPUs (Intel Xeon).", "Our DFT code, r²SCAN+rVV10+SOC single point with band energies (8 atoms, 32 k-points, bands at 12 k-points): 9 s on 16 vCPUs (AMD EPYC).", "Together these used 13 vCPU-minutes."]}}